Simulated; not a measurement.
{"material": "amorphous SiO₂/largely crystalline HfO₂ with an oxide layer of 50% Ba and 50% Tl", "family": "dipole layers between amorphous silica and largely crystalline hafnia", "design": {"dopant": "Tl", "codopant": "Ba", "share": 50}, "added_cations_1e14_per_cm2": {"Ba": 3.63, "Tl": 3.63}, "method": "Learned potentials made this structure. NEP89 quenched the two films, and PET-MAD relaxed them, and then, with every mass set to 25 u, melted the middle of the stack at 5000 K, held it at 3200 K for 4.5 ps, cooled it to 1400 K in 9 ps and then to 100 K, and relaxed it. r²SCAN at 500 eV (PAW, Γ point, dipole correction) then relaxed it for up to 12 steps, towards 0.12 eV/Å. Atoms tagged 0 stayed where the potentials put them, and those tagged 2 moved as one body. The undoped stacks' and crystalline oxides' values were calculated beforehand in the DFT code, with the same PAW files. A threshold shift is the vacuum step of a blank, which is the same stack with a layer of HfO₂, less this stack's.", "check_against_measurements": "This method missed its check: for six elements, differences between mean shifts were 0.32 V off, where 0.25 was allowed and predicting no change gives 0.44. That supports a large change's direction, and not its size. The other quantities are unchecked. No measured shift was compared for Ba. No measured shift was compared for Tl.", "limits": "There is no silicon channel, gate metal or fixed charge, and the layer was put at the interface by hand. The potentials have no explicit long-range electrostatics. PET-MAD's energies favour large dipoles more than r²SCAN's do, so it probably exaggerates differences between layers. The slab's free faces can set its gap. The melt's height is fixed by an assumed volume for each oxide, which the added thickness mostly repeats.", "note": "This is one small glass. Its step scatters from glass to glass by 0.6 to 1.2 V, depending on the layer, so only the mean of many is a prediction. A state's shares are as the DFT code divides it among the atoms, and another division would give other shares.", "zero_of_the_shifts": "The blank only adds HfO₂ to HfO₂, which should shift nothing, yet its vacuum step lies 0.26 ± 0.05 V from that of the stack with no layer, for an unknown cause. So the zero of these shifts is unsure by about that much, and those from the blank were mostly more negative than the measured ones.", "threshold_shift_of_all_cells_V": {"mean": -1.198, "standard_error": 0.087, "cells": 123, "mean_from_the_stack_with_no_layer": -0.944}, "r2SCAN": {"vacuum_step_hafnia_less_silica_eV": -1.246, "slab_gap_eV": 3.412, "highest_filled_state_shares": {"O": 0.92, "Si": 0.04, "Hf": 0.01, "Ba": 0.02, "Tl": 0.01}, "lowest_empty_state_shares": {"O": 0.42, "Si": 0.0, "Hf": 0.5, "Ba": 0.0, "Tl": 0.07}, "threshold_shift_V": -0.377, "largest_force_left_eV_per_angstrom": 0.433, "dopants": {"Ba": {"effective_coordination_number": 5.05, "oxygen_bond_angstrom": 2.68, "share_of_its_oxygens_on_Si": 0.67, "share_of_its_oxygens_on_Hf": 0.47}, "Tl": {"effective_coordination_number": 4.58, "oxygen_bond_angstrom": 2.785, "share_of_its_oxygens_on_Si": 0.35, "share_of_its_oxygens_on_Hf": 0.71}}, "Si_O_Si_bridges": 43, "oxygens_on_one_Si": 10, "O_O_bonds": 0}, "structure_from_the_learned_potentials": {"cell_angstrom": [10.5, 10.5, 29.0], "elements": "O Si O Si O O O Si Si Si Si O O O O O O O Si O O O O O O O O Si Si O O O Si Si Si Si O O O O O Si O Si Si O O Si O O O Si Si Si O O Si O O O O O O O O O O Si Si O O Si O O O O Hf O Hf O Hf O O O O O O O Hf O O O O Hf O Hf Hf Hf Hf Hf O O O O O O O O Hf Hf O O O O O O O O Hf Hf O O Hf O Hf O O Hf O Hf O Hf O O Hf O Hf O Hf Hf O Hf O O Ba O Tl O Tl O Ba Ba O Tl Tl O Ba O", "tags": "11100011011101111000110011011101001011001111000111100000000100000100000112211211111112122112122122112222121111211122211212222222211211212212112211111111111111", "positions_angstrom": [[8.335, 5.09, 11.929], [3.483, 1.93, 11.962], [6.692, 2.544, 9.841], [8.991, 2.382, 6.174], [5.299, 9.043, 7.073], [9.316, 6.219, 5.088], [3.105, 0.897, 13.094], [8.414, 0.314, 11.275], [4.609, 7.704, 7.656], [2.076, 4.593, 11.292], [6.498, 2.5, 11.476], [1.618, 10.139, 9.79], [9.418, 9.768, 7.435], [0.13, 0.594, 17.919], [6.912, 5.508, 9.329], [2.704, 5.968, 11.706], [4.351, 5.142, 9.364], [3.86, 3.095, 7.961], [1.38, 1.75, 6.533], [6.755, 5.609, 5.08], [2.864, 3.422, 12.202], [4.936, 7.6, 9.264], [10.026, 8.776, 5.087], [5.055, 3.831, 5.821], [6.204, 3.907, 12.245], [8.63, 0.827, 9.733], [8.08, 2.36, 7.528], [5.514, 6.126, 9.807], [9.777, 5.634, 11.344], [1.57, 8.86, 12.007], [10.437, 7.407, 7.285], [7.861, 1.746, 12.043], [5.292, 5.45, 5.754], [2.692, 6.386, 6.105], [2.548, 0.776, 9.203], [8.342, 5.941, 8.713], [5.826, 6.373, 11.387], [9.553, 5.57, 9.704], [0.071, 2.704, 6.446], [8.96, 0.892, 5.469], [2.056, 4.217, 9.675], [9.83, 10.44, 16.622], [0.448, 4.518, 11.699], [0.623, 9.417, 10.876], [9.948, 10.167, 5.937], [8.339, 5.241, 7.273], [8.464, 3.611, 5.255], [7.52, 1.552, 8.818], [10.245, 8.581, 9.747], [0.578, 9.628, 15.949], [5.132, 1.701, 11.81], [4.161, 2.634, 6.439], [5.199, 0.071, 7.588], [8.218, 5.172, 5.654], [0.951, 0.298, 5.934], [2.693, 2.35, 5.767], [10.4, 7.28, 5.655], [2.547, 5.174, 7.198], [3.906, 0.121, 8.566], [10.048, 7.002, 12.069], [8.208, 7.57, 8.554], [5.4, 6.366, 7.121], [3.919, 6.022, 5.07], [6.625, 0.3, 8.295], [1.715, 1.569, 8.096], [3.014, 1.654, 10.44], [4.995, 1.237, 6.462], [9.597, 8.398, 8.285], [3.162, 4.442, 8.526], [3.12, 7.67, 6.999], [1.366, 6.71, 5.253], [6.802, 5.423, 12.329], [5.674, 1.67, 15.602], [1.762, 9.665, 23.925], [1.763, 6.167, 23.93], [8.081, 7.025, 18.894], [3.451, 6.053, 17.701], [1.76, 2.665, 23.926], [1.591, 8.736, 17.616], [0.083, 6.218, 20.267], [4.022, 3.452, 19.606], [2.881, 7.879, 16.489], [5.701, 2.463, 20.272], [6.171, 9.103, 15.879], [2.769, 2.115, 19.01], [4.167, 4.418, 21.916], [4.43, 8.222, 13.871], [9.416, 4.423, 21.915], [2.912, 7.916, 23.501], [7.524, 1.689, 18.106], [2.458, 7.417, 18.991], [9.42, 7.915, 21.916], [2.808, 5.01, 19.672], [2.909, 0.916, 23.498], [6.687, 0.918, 22.112], [6.864, 8.375, 17.933], [0.326, 9.665, 22.396], [5.577, 6.167, 22.4], [3.85, 8.592, 19.819], [9.485, 8.1, 19.844], [9.413, 0.922, 21.913], [1.442, 4.418, 22.111], [9.453, 9.669, 23.864], [9.451, 2.67, 23.866], [5.074, 7.546, 18.642], [9.454, 6.167, 23.872], [5.931, 10.27, 18.047], [10.419, 7.742, 18.024], [1.188, 0.989, 19.538], [0.84, 4.706, 19.154], [6.691, 4.419, 22.11], [4.448, 5.856, 15.846], [0.442, 2.817, 20.108], [9.957, 10.369, 11.676], [4.163, 0.917, 21.916], [7.014, 6.167, 23.929], [4.204, 9.668, 23.874], [9.733, 4.758, 17.876], [7.006, 0.595, 16.47], [8.158, 0.918, 23.498], [8.97, 0.94, 15.65], [4.204, 6.165, 23.869], [8.163, 7.916, 23.5], [1.446, 7.917, 22.11], [2.909, 4.415, 23.5], [7.01, 2.669, 23.927], [6.694, 7.916, 22.112], [5.573, 2.668, 22.4], [7.012, 9.666, 23.926], [6.761, 0.673, 19.65], [0.349, 9.658, 20.263], [5.574, 9.666, 22.401], [2.685, 9.977, 18.858], [5.367, 9.786, 20.383], [0.324, 2.668, 22.397], [1.798, 5.099, 17.342], [8.161, 4.418, 23.499], [1.438, 0.916, 22.109], [5.62, 7.233, 15.057], [0.326, 6.168, 22.4], [4.734, 4.354, 18.035], [9.232, 6.443, 16.959], [4.169, 7.923, 21.919], [4.2, 2.667, 23.868], [4.56, 9.169, 11.555], [9.985, 6.667, 15.241], [6.668, 3.939, 16.543], [8.564, 9.45, 17.03], [7.977, 4.24, 19.659], [6.754, 6.191, 13.745], [8.939, 8.48, 13.665], [3.737, 10.349, 15.248], [7.97, 9.508, 19.654], [3.529, 3.536, 15.234], [9.547, 2.97, 13.916], [7.249, 6.884, 16.503], [1.808, 7.052, 13.749], [7.368, 9.698, 11.694]]}, "structure_after_r2SCAN": {"cell_angstrom": [10.5, 10.5, 29.0], "elements": "O Si O Si O O O Si Si Si Si O O O O O O O Si O O O O O O O O Si Si O O O Si Si Si Si O O O O O Si O Si Si O O Si O O O Si Si Si O O Si O O O O O O O O O O Si Si O O Si O O O O Hf O Hf O Hf O O O O O O O Hf O O O O Hf O Hf Hf Hf Hf Hf O O O O O O O O Hf Hf O O O O O O O O Hf Hf O O Hf O Hf O O Hf O Hf O Hf O O Hf O Hf O Hf Hf O Hf O O Ba O Tl O Tl O Ba Ba O Tl Tl O Ba O", "tags": "11100011011101111000110011011101001011001111000111100000000100000100000112211211111112122112122122112222121111211122211212222222211211212212112211111111111111", "positions_angstrom": [[8.313, 5.121, 11.905], [3.426, 2.069, 11.923], [6.627, 2.488, 9.857], [8.991, 2.382, 6.174], [5.299, 9.043, 7.073], [9.316, 6.219, 5.088], [2.75, 1.15, 13.037], [8.39, 0.286, 11.222], [4.609, 7.704, 7.656], [2.091, 4.771, 11.223], [6.443, 2.414, 11.5], [1.711, 10.168, 9.928], [9.418, 9.768, 7.435], [0.098, 0.307, 17.679], [6.918, 5.482, 9.308], [2.662, 6.206, 11.543], [4.362, 5.102, 9.364], [3.86, 3.095, 7.961], [1.38, 1.75, 6.533], [6.755, 5.609, 5.08], [2.931, 3.63, 12.102], [4.936, 7.559, 9.246], [10.026, 8.776, 5.087], [5.055, 3.831, 5.821], [6.204, 3.848, 12.22], [8.648, 0.857, 9.706], [8.08, 2.36, 7.528], [5.527, 6.088, 9.786], [9.748, 5.669, 11.341], [1.469, 8.88, 12.092], [10.437, 7.407, 7.285], [7.785, 1.632, 12.03], [5.292, 5.45, 5.754], [2.692, 6.386, 6.105], [2.572, 0.814, 9.218], [8.342, 5.941, 8.713], [5.788, 6.311, 11.364], [9.56, 5.571, 9.695], [0.071, 2.704, 6.446], [8.96, 0.892, 5.469], [2.008, 4.307, 9.637], [9.699, 10.208, 16.399], [0.49, 4.632, 11.724], [0.589, 9.443, 10.908], [9.948, 10.167, 5.937], [8.339, 5.241, 7.273], [8.464, 3.611, 5.255], [7.503, 1.558, 8.818], [10.29, 8.637, 9.717], [0.407, 9.364, 15.697], [5.04, 1.689, 11.896], [4.161, 2.634, 6.439], [5.199, 0.071, 7.588], [8.218, 5.172, 5.654], [0.951, 0.298, 5.934], [2.693, 2.35, 5.767], [10.4, 7.28, 5.655], [2.547, 5.174, 7.198], [3.906, 0.121, 8.566], [9.992, 7.067, 12.016], [8.208, 7.57, 8.554], [5.4, 6.366, 7.121], [3.919, 6.022, 5.07], [6.625, 0.3, 8.295], [1.715, 1.569, 8.096], [3.01, 1.799, 10.38], [4.995, 1.237, 6.462], [9.597, 8.398, 8.285], [3.162, 4.442, 8.526], [3.12, 7.67, 6.999], [1.366, 6.71, 5.253], [6.772, 5.359, 12.301], [5.565, 1.532, 15.491], [1.565, 9.494, 23.734], [1.566, 5.996, 23.738], [7.904, 6.863, 18.743], [3.308, 5.97, 17.586], [1.563, 2.494, 23.735], [1.407, 8.648, 17.49], [-0.08, 6.042, 20.084], [3.844, 3.329, 19.42], [2.733, 7.817, 16.378], [5.501, 2.299, 20.081], [6.038, 8.99, 15.716], [2.543, 2.062, 18.752], [3.97, 4.246, 21.725], [4.212, 8.117, 13.805], [9.22, 4.252, 21.724], [2.716, 7.745, 23.31], [7.442, 1.53, 17.969], [2.255, 7.314, 18.84], [9.223, 7.744, 21.725], [2.646, 4.91, 19.504], [2.712, 0.745, 23.307], [6.491, 0.747, 21.921], [6.693, 8.25, 17.795], [0.13, 9.494, 22.205], [5.381, 5.996, 22.209], [3.668, 8.452, 19.676], [9.325, 7.925, 19.657], [9.216, 0.751, 21.722], [1.245, 4.246, 21.92], [9.256, 9.498, 23.673], [9.254, 2.499, 23.674], [4.881, 7.397, 18.481], [9.258, 5.996, 23.68], [5.8, 10.151, 17.872], [10.268, 7.567, 17.844], [1.034, 0.829, 19.362], [0.682, 4.528, 18.989], [6.495, 4.248, 21.919], [4.22, 5.729, 15.71], [0.253, 2.632, 19.932], [9.974, 10.468, 11.642], [3.966, 0.746, 21.724], [6.817, 5.996, 23.738], [4.007, 9.497, 23.682], [9.602, 4.597, 17.723], [6.922, 0.464, 16.308], [7.962, 0.747, 23.306], [8.873, 0.73, 15.448], [4.007, 5.994, 23.678], [7.966, 7.745, 23.309], [1.25, 7.746, 21.919], [2.712, 4.244, 23.309], [6.814, 2.498, 23.736], [6.497, 7.745, 21.92], [5.377, 2.497, 22.208], [6.816, 9.495, 23.735], [6.615, 0.527, 19.479], [0.18, 9.498, 20.069], [5.378, 9.495, 22.21], [2.538, 9.876, 18.755], [5.214, 9.602, 20.189], [0.127, 2.496, 22.206], [1.679, 4.942, 17.155], [7.964, 4.247, 23.308], [1.241, 0.745, 21.918], [5.412, 7.12, 14.962], [0.129, 5.997, 22.209], [4.564, 4.231, 17.867], [9.032, 6.275, 16.814], [3.972, 7.752, 21.728], [4.004, 2.496, 23.677], [3.857, 8.697, 11.419], [9.769, 6.496, 15.102], [6.494, 3.796, 16.13], [8.433, 9.26, 16.876], [7.727, 4.089, 19.375], [6.64, 6.131, 13.708], [8.586, 8.346, 13.613], [3.65, 10.311, 15.051], [7.809, 9.346, 19.482], [2.998, 3.414, 15.598], [10.718, 2.009, 13.338], [7.044, 6.756, 16.379], [1.555, 6.932, 13.848], [7.478, 9.56, 11.568]]}, "run_times": ["melt and quench of 2 cells with the learned potential PET-MAD, 64 runs (158 atoms): 1,939 to 5,186 s each on 4 vCPUs (AMD EPYC, Intel Xeon).", "r²SCAN relaxation, 123 runs (158 atoms): 122 to 1,612 s each on 16 vCPUs (AMD EPYC, Intel Xeon).", "HSE06 single point, 4 runs (158 atoms): 371 to 1,193 s each on 16 vCPUs (AMD EPYC, Intel Xeon)."]}